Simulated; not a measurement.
{"formula": "Ba3Y2O6", "space_group": "I4/mmm", "property": "phonon spectrum", "method": {"name": "harmonic phonons by finite displacements in r²SCAN", "program": "Our DFT code for the forces and phonopy 4.13 for the interpolation, with our own scripts for the force constants and sums", "known_error": "In our tests of r²SCAN, 11 of 136 crystals with a measured structure had an imaginary mode, and in 7 crystals whose lowest mode was at 20i to 73i cm⁻¹, VASP's lay within 9 cm⁻¹ of it."}, "notes": ["The force constants are from frozen waves at 10 distinct wavevectors, on a superlattice that is at least 12 Å across.", "The LO–TO splitting is from Born charges and ε∞ found by perturbation theory in our DFT code with r²SCAN.", "The optical frequencies at Γ are without the shift of the longitudinal modes.", "The zone's boundary is listed only where a wave doubles the cell.", "The dispersion's lines are in the reciprocal axes of the conventional cell, and run from Γ up to the wave that doubles the primitive cell. A point with * is interpolated, which is least sure for the lowest branches, and can make a real mode imaginary. At ζ = 0 the longitudinal modes have their shift for that direction.", "A negative frequency is an imaginary one.", "Wavevectors q are in the reciprocal axes of the conventional cell.", "The remaining notes are on the crystal's structure and ground state.", "The gap in r²SCAN is typically 20 to 30% too narrow, by our tests."], "caution": "Some of these results are doubtful; see the notes after them.", "structure": {"cell": {"a": 4.374, "c": 21.475}, "sites": [["Ba", "2a", 0, 0, 0], ["Ba", "4e", 0, 0, 0.1828], ["Y", "4e", 0, 0, 0.3987], ["O", "4e", 0, 0, 0.3001], ["O", "8g", 0, 0.5, 0.0826]], "relaxed_in": "r²SCAN", "starting_structure": "a calculated one from the Materials Project"}, "values": {"has_imaginary_modes": true, "most_imaginary_frequency_cm-1": -83, "most_imaginary_at": "q = (1/2, 1/2, 0)", "highest_frequency_cm-1": 662, "optical_frequencies_at_gamma_cm-1": [41, 41, 43, 43, 90, 90, 98, 98, 107, 134, 140, 142, 148, 154, 154, 176, 176, 214, 238, 238, 250, 250, 300, 371, 464, 464, 466, 466, 571, 572], "highest_longitudinal_frequency_at_gamma_cm-1": 647, "frequencies_at_zone_boundary_cm-1": {"q = (1/2, 1/2, 0)": [-83, -70, -12, 12, 60, 70, 83, 96, 105, 105, 107, 112, 113, 133, 145, 171, 184, 215, 231, 236, 252, 262, 270, 276, 279, 353, 403, 469, 472, 506, 508, 655, 662], "q = (1/2, 0, 1/2)": [-59, 60, 63, 63, 74, 79, 86, 92, 105, 110, 114, 124, 134, 148, 156, 178, 180, 216, 233, 238, 248, 257, 267, 274, 297, 326, 384, 453, 458, 511, 511, 614, 624], "q = (0, 0, 1)": [32, 32, 34, 34, 53, 53, 59, 59, 68, 84, 118, 118, 132, 141, 150, 150, 171, 176, 176, 179, 215, 237, 237, 251, 251, 376, 381, 464, 464, 466, 466, 571, 647]}, "dispersion_cm-1": {"(ζ, 0, 0)": {"ζ = 0": [0, 0, 0, 41, 41, 43, 77, 90, 90, 98, 107, 124, 134, 140, 142, 148, 154, 156, 176, 176, 214, 238, 250, 250, 300, 336, 371, 464, 464, 466, 571, 572, 580], "ζ = 1/2": [-59, 57, 63, 63, 75, 76, 92, 92, 110, 110, 114, 115, 138, 143, 160, 178, 180, 216, 233, 238, 249, 257, 267, 274, 297, 326, 384, 453, 458, 511, 512, 614, 624], "ζ = 7/12*": [-62, 52, 61, 63, 74, 75, 90, 98, 105, 115, 117, 117, 138, 139, 155, 173, 184, 210, 231, 233, 251, 255, 261, 272, 303, 327, 379, 455, 459, 504, 519, 607, 628], "ζ = 1": [32, 32, 34, 34, 53, 53, 59, 59, 68, 84, 118, 118, 132, 141, 150, 150, 171, 176, 176, 179, 215, 237, 237, 251, 251, 376, 381, 464, 464, 466, 466, 571, 647]}, "(ζ, ζ, 0)": {"ζ = 0": [0, 0, 0, 41, 41, 43, 77, 90, 90, 98, 107, 124, 134, 140, 142, 148, 154, 156, 176, 176, 214, 238, 250, 250, 300, 336, 371, 464, 464, 466, 571, 572, 580], "ζ = 1/4": [-40, 31, 46, 48, 56, 62, 73, 84, 86, 98, 102, 110, 158, 160, 169, 170, 177, 213, 222, 228, 231, 242, 244, 252, 303, 326, 391, 466, 469, 496, 527, 622, 631], "ζ = 1/2": [-83, -70, -12, 12, 60, 70, 83, 96, 105, 105, 107, 112, 113, 133, 145, 171, 184, 215, 231, 236, 252, 262, 270, 276, 279, 353, 403, 469, 472, 506, 508, 655, 662]}, "(0, 0, ζ)": {"ζ = 0": [0, 0, 0, 41, 41, 43, 43, 90, 90, 98, 98, 129, 134, 142, 148, 154, 154, 176, 176, 183, 214, 238, 238, 250, 250, 371, 386, 464, 464, 466, 466, 571, 647], "ζ = 1/2": [19, 19, 38, 39, 39, 46, 46, 74, 74, 109, 111, 111, 133, 142, 152, 152, 161, 176, 176, 182, 214, 238, 238, 251, 251, 373, 384, 464, 464, 466, 466, 571, 647], "ζ = 1": [32, 32, 34, 34, 53, 53, 59, 59, 68, 84, 118, 118, 132, 141, 150, 150, 171, 176, 176, 179, 215, 237, 237, 251, 251, 376, 381, 464, 464, 466, 466, 571, 647]}}, "density_of_states": {"bin_width_cm-1": 40, "percent_of_modes": [3, 15, 14, 10, 9, 8, 11, 2, 3, 3, 0, 6, 4, 2, 1, 3, 2], "percent_imaginary": 3.1}, "mean_frequency_cm-1": null, "zero_point_energy_meV_per_atom": null, "vibrational_entropy_J_per_K_mol_atoms": null, "isochoric_heat_capacity_J_per_K_mol_atoms": null}, "ground_state": {"method": "r²SCAN", "program": "our DFT code", "energy_above_hull_meV_per_atom": 48, "magnetic_order": "none"}, "notes_on_the_results": {"notes": ["There are imaginary modes at 7 of the 10 wavevectors that were calculated. The lowest calculated mode is 83i cm⁻¹ at q = (1/2, 1/2, 0). It has 84% of its kinetic energy on O and 14% on Ba. O moves furthest. So the crystal would distort at 0 K, unless zero-point motion prevents it. Heat can make such a structure stable, which harmonic phonons can't show.", "The sums over the modes don't count as values, since they need every mode to be real. With every imaginary mode, which is 3.1% of all, taken as a real one of the same size, the sums over the zone give a mean frequency of 229 cm⁻¹, a zero-point energy of 42.6 meV per atom, and at 298 K an entropy of 31.7 and a heat capacity of 21.8 J/(K·mol of atoms). The lowest gap in the spectrum runs from 403 to 453 cm⁻¹.", "The remaining notes are on the crystal's structure and ground state.", "Learned potentials relaxed some other structures of this formula and put them higher, and DFT didn't calculate them, so one may still be lower."]}, "run_times": {"this_property": ["Our DFT code, r²SCAN single point (11 atoms, 256 k-points): 15 s on 4 vCPUs (AMD EPYC).", "Our DFT code, r²SCAN single point, 68 runs: from 8 s (11 atoms, 256 k-points) to 2.1 min (44 atoms, 64 k-points) on 16 vCPUs, summing to 40 min.", "Our DFT code, r²SCAN DFPT permittivity and Born charges with their ground state (11 atoms, 72 k-points, further k-points of its own for the field's response): 8 s on 16 vCPUs (AMD EPYC).", "phonopy, phonon spectrum and thermal properties from given force constants (11 atoms): 3 s on 4 vCPUs (AMD EPYC).", "phonopy, phonon density of states from given force constants (11 atoms): 2 s on 4 vCPUs (AMD EPYC).", "phonopy, phonon dispersion from given force constants (11 atoms): 2 s on 4 vCPUs (AMD EPYC).", "Together these used 11 vCPU-hours."]}}